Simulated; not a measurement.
{"formula": "Hf3Ni7P4", "space_group": "C2/m", "property": "optical response and colour of a metal", "method": {"name": "r²SCAN", "program": "dft", "known_error": "In our tests on 21 metals, its reflectance near 633 nm missed the measured one by 4 percentage points in the median, but by 19 to 28 in copper, TiN and AuAl₂, and in an earlier test by 38 in VN."}, "notes": ["The spectrum is that of independent particles, without local fields or spin–orbit coupling. The free electrons' damping isn't calculated, but taken as 0.1 eV. The transitions between bands are smeared by 0.1 eV, and their lifetimes, which would smooth peaks and dips, are left out.", "A reflectance is a flat surface's at normal incidence, and the colour is that of its mirror reflection in daylight. They and ε are means over polarisations. The film is free-standing and has that mean ε, and the sunlight is AM1.5G. The sphere is far smaller than the wavelength, and a value for a range is a mean over photon energy.", "The lowest plasmon is taken as the first energy at which ε₁ rises through zero with an ε₂ under 2, or under 5 if that zero is sharp. The strongest peak of energy loss can lie far higher. Over 8 eV ε₁ often grazes zero, so the plasmon can be many eV wide, and another zero could have counted. Its energy hasn't been tested against measurement."], "values": {"unscreened_plasma_energy_of_free_electrons_eV": 2.28, "least_unscreened_plasma_energy_over_polarisations_eV": 1.85, "polarisation_of_plasmon_and_onset": "in the direction in which the crystal conducts best", "lowest_plasmon_eV": 20.58, "interband_onset_eV": null, "reflectance_percent": {"450 nm": 46, "550 nm": 49, "633 nm": 50, "650 nm": 50}, "permittivity_at_633_nm": {"ε1": 5.9, "ε2": 20}, "interband_ε2": {"0.5 eV": 52, "0.75 eV": 35, "1 eV": 26, "1.25 eV": 26, "1.5 eV": 24, "2 eV": 20, "3 eV": 14, "5 eV": 9.0}, "colour_CIELAB": {"L*": 75, "a*": 0, "b*": 3, "C*": 3}, "sunlight_absorbed_by_an_opaque_piece_percent": 48, "daylight_through_a_10_nm_film_percent": 24, "width_of_hyperbolic_range_eV": 0.0, "absorption_of_a_small_sphere_in_water_um2_per_um3": {"400 to 700 nm": 13, "700 to 1350 nm": 4.7}, "mean_interband_ε2_from_800_to_2500_nm": 31}, "structure": {"cell": {"a": 13.902, "b": 3.643, "c": 8.533, "beta": 125.47}, "sites": [["Hf", "2a", 0, 0, 0], ["Hf", "4i", 0.3208, 0, 0.3242], ["Ni", "2c", 0, 0, 0.5], ["Ni", "4i", 0.1669, 0, 0.4267], ["Ni", "4i", 0.3113, 0, 0.9788], ["Ni", "4i", 0.4894, 0, 0.7087], ["P", "4i", 0.1091, 0, 0.8246], ["P", "4i", 0.3403, 0, 0.7415]], "relaxed_in": "r²SCAN", "starting_structure": "a calculated one from the Alexandria database"}, "ground_state": {"method": "r²SCAN", "program": "dft", "energy_above_hull_meV_per_atom": 0, "magnetic_order": "none"}, "notes_on_the_results": {"notes": ["The free electrons' plasma energy is 2.28 eV (2.6 at 7° from c, 2.4 along b and 1.9 nearly perpendicular to the bc plane). The plasmon is given for light polarised in the direction in which the crystal conducts best. That polarisation's ε₁ first rises through zero at 0.73 eV, but with an ε₂ of 37 that is too damped to count as a plasmon. The lowest zero that is sharp, or has little loss, is the plasmon at 20.58 eV.", "For light polarised in the direction in which the crystal conducts best, the ε₂ of the transitions between bands is already over 1 at 0.3 eV, the lowest energy that is looked at, so no onset is given. A clear window, in which it stays under 1 just above the plasmon, is looked for only where the plasmon lies under 5 eV.", "At 633 nm, depending on the polarisation, the reflectance runs from 48 to 51%, a contrast of 3 points.", "The absorption of a small sphere of it in water has no strong, clear peak between 0.5 and 5 eV, but rises to 45 μm² per μm³ by 5 eV. The sphere's plasmon needs ε₁ near −3.5 and a small ε₂.", "From 6.86 eV to 7.71 eV, ε₁ is negative for one polarisation and positive for another, and that is the widest of several such stretches. But to count as hyperbolic it has to be larger in size than ε₂ in both, and no such range is 0.05 eV wide. Within that stretch it comes nearest at 7.29 eV, where ε is −0.59 + 8.3i along b and 0.62 + 8.3i at 25° from c."]}, "run_times": {"this_property": ["r²SCAN single point with independent-particle optics (14 atoms, 375 k-points, 220 bands, k·p interpolation between the k-points): 1.8 min on 16 vCPUs (AMD EPYC)."]}}